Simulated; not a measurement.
{"formula": "La6Sn2GeTe3", "space_group": "C2/m", "property": "band gap", "method": {"name": "HSE06, without phonons or spin–orbit coupling, but for the values that name the coupling", "program": "dft", "known_error": "In our tests HSE06 closed several narrow gaps, of up to 0.3 eV, and an optical one of 0.75 eV. A zero can also be false where the real crystal has a lower symmetry."}, "notes": ["The calculation keeps the crystal's symmetry, so it could miss a gap that needs orbitals or charges to order, or atoms to pair."], "values": {"band_gap_eV": 0.0, "band_gap_with_spin_orbit_eV": 0.0}, "structure": {"cell": {"a": 20.04, "b": 4.57, "c": 9.221, "beta": 103.6}, "sites": [["La", "4i", 0.1592, 0, 0.0858], ["La", "4i", 0.1686, 0, 0.5774], ["La", "4i", 0.4982, 0, 0.7685], ["Sn", "4i", 0.3338, 0, 0.6677], ["Ge", "2a", 0, 0, 0], ["Te", "2c", 0, 0, 0.5], ["Te", "4i", 0.332, 0, 0.1657]], "relaxed_in": "r²SCAN+rVV10", "starting_structure": "a calculated one from the Alexandria database"}, "ground_state": {"method": "r²SCAN+rVV10", "program": "dft", "energy_above_hull_meV_per_atom": 28, "band_gap_eV": 0.0, "band_gap_with_spin_orbit_eV": 0.0, "magnetic_order": "none"}, "notes_on_the_results": {"notes": ["The valence and conduction bands overlap, by at least 0.36 eV.", "When HSE06 is made self-consistent with spin–orbit coupling, any gap is still under 0.05 eV."]}, "run_times": {"this_property": ["HSE06 single point with band energies (12 atoms, 36 k-points, bands at 9 k-points): 40 s on 16 vCPUs (AMD EPYC).", "HSE06+SOC single point with band energies (12 atoms, 36 k-points, bands at 3 k-points): 3.0 min on 32 vCPUs (AMD EPYC).", "Together these used 1.8 vCPU-hours."]}}